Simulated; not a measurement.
{"formula": "Pr3OsI3", "space_group": "P2_1/m", "property": "refractive index and optical absorption", "method": {"name": "r²SCAN+rVV10 by independent particles, moved to HSE06's gap, without excitons, local fields, phonons or spin–orbit coupling", "program": "our DFT code"}, "notes": ["If p, d or f levels of Os and I form a band edge, spin–orbit coupling mixes them, which can brighten a weak or forbidden transition, though not one that parity forbids. The 4f electrons of Pr are held in the core, so every transition from or to them is missing, and the real crystal can absorb light below these onsets.", "Coordinates of k are in the reciprocal axes of the conventional cell.", "The remaining notes are on the crystal's structure and ground state.", "Pr is calculated as trivalent, with its 4f electrons held in the core, so their moment and levels are left out. Its PAW file is pslibrary's, regenerated with an added f projector that was set by agreement with VASP.", "The ground state's values with spin–orbit coupling are our DFT code's without it, plus the changes that VASP finds in r²SCAN, since our DFT code can't add it with our PAW files that hold 4f electrons in the core."], "caution": "Some of these results are doubtful; see the notes after them.", "structure": {"cell": {"a": 9.177, "b": 4.334, "c": 12.517, "beta": 93.31}, "sites": [["Pr", "2e", 0.1012, 0.25, 0.3867], ["Pr", "2e", 0.1163, 0.25, 0.8343], ["Pr", "2e", 0.6913, 0.25, 0.3811], ["Os", "2e", 0.1066, 0.25, 0.6193], ["I", "2e", 0.1405, 0.25, 0.1161], ["I", "2e", 0.6023, 0.25, 0.6365], ["I", "2e", 0.6272, 0.25, 0.1211]], "relaxed_in": "r²SCAN+rVV10", "starting_structure": "a calculated one from the Materials Project"}, "values": {"refractive_index_at_long_wavelengths": 4.52, "electronic_permittivity": 20.5, "refractive_index_at_589_nm": 3.16, "refractive_index_at_589_nm_by_polarisation": {"at 42° from a": 2.62, "along b": 3.3, "at 38° from c": 3.63}, "birefringence_at_long_wavelengths": 2.416, "birefringence_at_589_nm": 1.015, "abbe_number": null, "onset_of_direct_absorption_at_1_per_μm_eV": 0.45, "onset_above_band_gap_eV": 0.05, "onset_of_direct_absorption_at_10_per_μm_eV": 0.54, "direct_absorption_at_589_nm_per_μm": 19, "efficiency_of_an_ideal_solar_cell_0.5_μm_thick_by_direct_absorption_percent": 9.8}, "ground_state": {"method": "r²SCAN+rVV10", "program": "our DFT code", "energy_above_hull_meV_per_atom": 0, "magnetic_order_without_4f_moments": "none"}, "notes_on_the_results": {"notes": ["Every transition is moved up by 0.13 eV, which makes the least direct gap 0.45 eV, as in HSE06. The band gap in HSE06 is 0.40 eV, and without phonons nothing is absorbed between the two.", "The transition across r²SCAN+rVV10's least direct gap, at a point near k = (0.39, 0.25, 0.11), is weak: its Kane energy 2|p|²/m is 0.45 eV, as a mean over polarisations. No transition at that point up to 3.0 eV higher has a mean Kane energy of 1 eV. But absorption is strong just above that gap, so the transition across the least direct gap doesn't describe the edge.", "The polarisations' onsets lie close together: their spread, from where one reaches 1 per μm to where all do, is 0.03 eV.", "Up to 7 eV, the mean ε₂, smoothed, has peaks of 22 at 0.6 eV, 8.3 at 2.5 eV, 8.6 at 3.3 eV and 7.8 at 6.2 eV.", "Light of 589 nm lies above the direct gap, so the index there is the real part of a complex one, which we haven't tested and which can change fast with the wavelength. The mean index doesn't rise from 656 nm to 486, where it is 3.07 and 2.96, so it has no Abbe number.", "Sunlight (AM1.5G) offers 66.9 mA/cm² above the band gap of 0.40 eV, of which a film 500 nm thick on a mirror, with no reflection at its front, absorbs 66.8. With only the radiative loss of a perfect absorber with that gap, a film's efficiency would be 9.8%.", "Where absorption is strong near so narrow a direct gap, a small error in that gap changes the index greatly, even at long wavelengths. So the index, the permittivity and any birefringence may be far off.", "The onsets share the error of HSE06's gap. We have no test on a narrow gap among heavy atoms with 4f electrons in the core, and in our tests on 56 compounds of Tl, Pb or Bi, HSE06 without spin–orbit coupling missed the measured gap by 0.5 eV on average, and was usually too wide.", "The remaining notes are on the crystal's structure and ground state.", "Learned potentials relaxed some other structures of this formula and put them higher, and DFT didn't calculate them, so one may still be lower.", "The ground state's band edges weren't searched for again with spin–orbit coupling, so its gap with that may be too wide.", "In r²SCAN+rVV10, a gap as narrow as this crystal's is often half the real one, or less."], "on_the_method": {"known_error": "We have no test with 4f electrons held in the core, and in our tests on 54 other crystals with direct gaps over 1.2 eV, it missed the refractive index measured below the gap by 3% on average."}}, "run_times": {"this_property": ["Our DFT code, HSE06 single point with band energies, 4 runs (14 atoms, 30 k-points): from 7.5 min (bands at 11 k-points) to 9.7 min (bands at 17 k-points) on 32 vCPUs (AMD EPYC), summing to 36 min.", "Our DFT code, HSE06 single point (14 atoms, 30 k-points): 2.1 min on 32 vCPUs (AMD EPYC).", "Our DFT code, r²SCAN+rVV10 single point with independent-particle optics, 2 runs (14 atoms, 72 k-points): 30 s (1 k-point for the optics, 60 empty bands) and 26 min (125 empty bands) on 16 vCPUs (AMD EPYC).", "Together these used 27 vCPU-hours."]}}